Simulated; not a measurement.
{"formula": "In2Ta3Cl9", "space_group": "C2/m", "property": "band gap", "method": {"name": "HSE06, without phonons or spin–orbit coupling, but for the values that name the coupling", "program": "dft", "known_error": "We have no test on such crystals, and in our tests on other compounds of early transition metals HSE06 was usually wider than the measured gap, mostly an edge of absorption, by 0.4 to 1.0 eV."}, "notes": ["HSE06's band edges were sought on its k-mesh, at points where the ground state's bands lie at or near their edges, and where its own levels pointed to a narrower gap. So a place that symmetry doesn't fix is usually taken from those bands, and is only rough.", "The change that spin–orbit coupling makes to the gap is from HSE06 made self-consistent with it.", "Coordinates of k are in the reciprocal axes of the conventional cell."], "values": {"band_gap_eV": 1.67, "gap_type": "indirect", "valence_top_at": "Γ", "conduction_bottom_at": "near k = (0.55, 0, 0.23)", "least_direct_gap_eV": 1.82, "least_direct_gap_at": "Γ", "band_gap_with_spin_orbit_eV": 1.55, "least_direct_gap_with_spin_orbit_eV": 1.71}, "structure": {"cell": {"a": 11.067, "b": 14.834, "c": 9.483, "beta": 117.2}, "sites": [["In", "8j", 0.1007, 0.1477, 0.34], ["Ta", "4i", 0.3992, 0, 0.1345], ["Ta", "8j", 0.1274, 0.4035, 0.1417], ["Cl", "4g", 0, 0.2686, 0], ["Cl", "4i", 0.1908, 0, 0.6609], ["Cl", "4i", 0.2698, 0, 0.3022], ["Cl", "8j", 0.033, 0.3838, 0.3294], ["Cl", "8j", 0.2096, 0.2218, 0.6745], ["Cl", "8j", 0.2288, 0.1163, 0.9908]], "relaxed_in": "r²SCAN+rVV10", "starting_structure": "a calculated one from the Materials Project"}, "ground_state": {"method": "r²SCAN+rVV10", "program": "dft", "energy_above_hull_meV_per_atom": 0, "band_gap_eV": 1.27, "band_gap_with_spin_orbit_eV": 1.15, "magnetic_order": "none"}, "run_times": {"this_property": ["HSE06 single point with band energies (28 atoms, 3×3×3 k-mesh, bands at 7 k-points): 72 s on 32 vCPUs (AMD EPYC).", "HSE06 single point with band energies (28 atoms, 9 k-points, bands at 2 k-points): 36 s on 16 vCPUs (AMD EPYC).", "HSE06+SOC single point with band energies (28 atoms, 9 k-points, bands at 2 k-points): 3.1 min on 32 vCPUs (AMD EPYC).", "Together these used 2.5 vCPU-hours."]}}